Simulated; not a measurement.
{"film": "amorphous In–Ga–Zn oxide (In:Ga:Zn = 1:2:1)", "defect": "one added O", "series": "Added O atoms in amorphous In–Ga–Zn oxide (In:Ga:Zn = 1:2:1), from site to site", "method": "Plane-wave PAW DFT in our DFT code, at the one k-point (¼, ¼, ¼) and at the film's own fixed lattice. r²SCAN found the structures, with the middle of a smooth cutoff at 330 eV in the searches and then at 540 eV. HSE06, DD-PBE0 and HISS are single points at those structures, at 510 eV. DD-PBE0 has 1/ε∞ = 0.287 of exact exchange, by the film's calculated ε∞, and HISS is a double range-separated hybrid. An even number of electrons was relaxed without spin, and then tested for a lower magnetic state in r²SCAN, but in the hybrids only at a peroxide's saddles with a narrow gap. \"HSE06, relaxed\" is no single point, but has each structure converged again in HSE06. At each charge DFT relaxed starting structures about the site. Where a first round of those gave a form of the wanted sort, with an even number of electrons, a learned potential proposed more. The lowest form of that sort was taken, which needn't be the lowest in the cell. Where hops were searched, it then settled, step by step, into any lower minimum that it reaches with its charge kept, either over less than 0.2 eV or, if that minimum is no hop away, by a way no higher than its lowest hop. The film wasn't annealed about it. At −2 the added O is an oxide ion like the rest, and is taken to be the one that is left over when all O are matched to the perfect film's sites by the least movement. At 0 two O are bonded, as a peroxide. The first starts lay within about 3.5 Å of the chosen O, and were followed wherever they relaxed to. The charge −1, which has one hole within 4.2 Å of the added O, was searched from their forms. A single hole counts as trapped if two atoms have at least 0.45 of its spin in r²SCAN, by Hirshfeld's moments. r²SCAN tends to spread a hole, and to distort the film too little about it. It may find none where a hybrid would, and the hybrids' single points may bind one too weakly. That, or a missed form, would make the correlation energy U too low. So a hole was also relaxed in HSE06 directly, with the metals pushed back from one O near the defect, and the spin set there. It began from r²SCAN's lowest minimum, or from the form with no hole, and r²SCAN's starts may include its result. In \"HSE06, relaxed\", levels and comparisons between sites take the lower of the two forms, unless that hole went over 4.2 Å away. Where it's over 0.1 eV the lower, those comparisons leave out the other methods' values that involve this charge, as a film's means always do. They leave out those values in every method where HSE06's hole didn't stay at the defect, and r²SCAN's lies over 0.2 eV above one that spread or went elsewhere. A formation energy has the Fermi level at the same method's conduction edge, counts O from ½O₂ at rest, and has Kumagai and Oba's correction for a charge's images. A level (q/q′) is the Fermi level at which those charges' lowest forms tie. Unless they say otherwise, levels are counted from the same method's conduction edge in the perfect cell, with its atoms at rest, so a positive one is in the band. The valence edge is that cell's highest filled level, and a level under it means that the holes would rather be in the band. Two charges' forms may lie at different places, and what is calculated from both then includes the energy of that move. The edges are from a 2×2×2 mesh through Γ. Electrons that spread over more than a quarter of the atoms are the band's, and give no value. Atoms' charges and spins, lengths and harmonic wavenumbers are r²SCAN's, the last with all but the defect's own atoms held. A free energy adds the ideal gases, those atoms' modes and an O₂'s spin states, less the chosen O's three modes for each O of the film that those atoms include or replace, and no other change in the film's vibrations or edges. To see whether the glass itself had relaxed, each of r²SCAN's forms was undone and relaxed, which can miss a gain. A form one hop away wasn't, and may include one. It's the end of a hop that was recorded, and others may end lower. In, Ga and Zn count as bonded to O, F or N within 2.65, 2.35 and 2.5 Å, and to Cl within 0.35 more. Two anions are bonded within 2.1 Å, or 2.3 with Cl. A metal's count of O leaves out an added O₂. Its bond to O is broken or made if it passes that length by 0.15 Å on both sides. Coordinates are in Å from the middle of the defect's anions, or from the O that has most of a lone hole, as are a form's distances to the chosen site and to other forms. The film's change leaves out any atom that is added or taken out, with its bonds.", "film's_making": "The film is modelled by 8 cubic, periodic and stoichiometric cells of 171 atoms, with no surface and no hydrogen of their own. A learned potential cooled each from a melt, at 10 K/ps from 1,900 to 700 K, at no pressure. r²SCAN relaxed the cells to zero pressure, though a cube keeps a shear stress of about 1 GPa, and aged them: it put a vacancy (neutral, and +2) or a proton at each O, or a hydride beside each metal atom, relaxed, undid that and relaxed again, and kept any form that was over 0.04 eV lower with no O–O or metal–metal bond. A wider search can still find lower ones. A sputtered or ALD film isn't made so, and its structure may differ.", "known_errors": "At 30 sites of ten such defects in three compositions, r²SCAN's search was repeated with up to twice the starts and other random shakes. Of their 55 forms, 51 kept their energy within 0.05 eV. The other four differed by 0.3 to 0.5 eV (20 to 35% of r²SCAN's mean gap), two each way, so a search can miss a lower form. In cells four times as large, relaxed again in r²SCAN at the lower cutoff and with no new search, 55 formation energies moved by 0.13 eV, and 39 levels by 0.12 (root mean squares; both about 9% of that gap). Those of charged added O, of two holes and of two trapped electrons moved by up to 0.5. At the same structures, 16 r²SCAN levels differed in VASP by 0.04 eV, and 47 formation energies by 0.08 (root mean squares; 3 and 6% of that gap). From each method's conduction edge, 27 two-electron levels of added O, and of N, F or Cl in an O's place, lay on average 0.60 eV higher in r²SCAN than in the RPA with G₀W₀'s edge, and 0.42 higher in HSE06 (20 and 14% of G₀W₀'s gap). DD-PBE0's and HISS's differed from the RPA's by 2 and 4% of it (root mean squares).", "lab_check": "No energy or level of this defect in an amorphous film was compared with a measurement, so those and their trends with composition are unchecked. We found no sound measured energy of a peroxide of In, Ga or Zn. In crystals, the enthalpies of making Li₂O₂, SrO₂ and BaO₂ from their metals' oxides and O₂ were compared with measured ones, at 298 K and with r²SCAN's harmonic modes. HSE06's were too high by 0.29 eV for each added O (a root mean square; 49% of their size), which misses our bar of 0.2 eV, DD-PBE0's by 49%, HISS's by 41% and r²SCAN's by 27%. HSE06's changes between metals were off by 17% of the measured changes, within our bar of 50%. HSE06's gap of amorphous InGaZnO₄ is 21% under measured ones, and DD-PBE0's and HISS's are 8 to 9% over.", "cell": {"atoms": "In18 Ga36 Zn18 O99", "side_Å": 12.86, "film's_density_g/cm³": 5.66}, "site": "cell 1, site 132, an O that was chosen at random, apart from its cell's others", "cell's_gap_eV": {"r²SCAN": 1.49, "HSE06": 2.67, "DD-PBE0": 3.74, "HISS": 3.58, "HSE06, relaxed": 2.74}, "calculated_static_permittivity_in_the_correction": 12.2, "charges": [{"charge": "0", "starting_structures": "54", "it_is": "a peroxide ion", "bonds": ["O–O at 1.471 Å"], "its_anions": [{"atom": "O", "its_metals_(and_how_many_O_each_has)": "Ga at 1.91 Å (5 O), Ga at 2.11 Å (5 O)", "Bader_charge_e": -0.74}, {"atom": "O", "its_metals_(and_how_many_O_each_has)": "Ga at 1.95 Å (5 O), Zn at 2.03 Å (4 O)", "Bader_charge_e": -0.7}], "from_the_chosen_site_Å": 2.94, "film's_change": {"furthest_move": "Zn by 0.68 Å", "move_over_0.5_Å": "1 Zn and 1 O", "bonds_broken": "1 Ga–O and 1 Zn–O", "bonds_made": "1 Zn–O"}, "atoms_within_3.5_Å_xyz": "O -0.42 0.49 0.35; O 0.42 -0.49 -0.35; Ga -1.14 1.33 -1.21; Ga 0.32 -2.25 0.50; Ga 0.22 0.50 2.37; O 0.86 1.88 -1.35; Zn 1.94 0.09 -1.55; O 0.01 -1.32 2.12; O 1.74 1.43 1.78; Ga 1.44 2.51 0.32; O -2.85 0.89 -0.45; O 1.88 -2.36 -0.59; O -1.29 0.38 -2.77; O -1.35 -2.88 -0.21; Zn -2.81 0.51 1.44; O -1.41 1.48 2.53", "its_own_atoms'_wavenumbers_cm⁻¹": [889, 609, 536, 340, 277, 205], "formation_energy_eV": {"r²SCAN": 0.62, "HSE06": 0.75, "DD-PBE0": 0.71, "HISS": 0.59, "HSE06, relaxed": 0.74}, "to_add_for_a_free_energy_eV": {"against": "0.2 bar of O₂"}}, {"charge": "−1", "starting_structures": "16, of which 6 spread the hole over many atoms", "its_anions": [{"atom": "O", "its_metals_(and_how_many_O_each_has)": "Ga at 2.03 Å (5 O), In at 2.27 Å (6 O), In at 2.33 Å (6 O), In at 2.35 Å (6 O)", "Bader_charge_e": -1.01, "spin": 0.51}], "atoms_with_at_least_0.1_of_the_hole's_spin": [{"atom": "O", "its_metals_(and_how_many_O_each_has)": "Ga at 2.03 Å (5 O), In at 2.27 Å (6 O), In at 2.33 Å (6 O), In at 2.35 Å (6 O)", "Bader_charge_e": -1.01, "spin": 0.51, "is_the_defect's_own_atom": true}, {"atom": "O", "its_metals_(and_how_many_O_each_has)": "Ga at 1.91 Å (4 O), Ga at 2.00 Å (5 O), Zn at 2.02 Å (4 O), In at 2.34 Å (6 O)", "Bader_charge_e": -1.21, "spin": 0.22, "from_the_first_Å": 2.32, "is_the_defect's_own_atom": false}, {"atom": "O", "its_metals_(and_how_many_O_each_has)": "In at 2.00 Å (5 O), In at 2.09 Å (6 O), In at 2.13 Å (6 O)", "Bader_charge_e": -1.17, "spin": 0.19, "from_the_first_Å": 2.43, "is_the_defect's_own_atom": false}], "from_the_chosen_site_Å": 2.61, "film's_change": {"furthest_move": "O by 1.13 Å", "move_over_0.5_Å": "3 O and 1 Ga", "bonds_broken": "2 Ga–O and 2 Zn–O", "bonds_made": "1 Ga–O"}, "atoms_within_3.5_Å_xyz": "O 0.00 0.00 0.00; Ga -0.71 -0.04 1.90; In 1.33 1.83 -0.13; O 1.16 0.66 1.90; In 0.55 -2.26 0.07; In -2.23 -0.33 -0.68; O -0.89 -1.76 -1.41; O -0.63 -1.89 1.81; O -2.43 0.44 1.26; O 2.86 0.36 -0.14; Ga 2.66 -0.46 1.48; O -0.38 2.99 0.63; O -2.16 1.73 -1.47; O 2.04 -2.19 -1.39; O 1.24 2.13 -2.20", "formation_energy_eV": {"r²SCAN": 0.13, "HSE06": 0.39, "DD-PBE0": -0.07, "HISS": -0.06, "HSE06, relaxed": 0.34}, "of_which_the_images'_correction_in_r²SCAN_eV": 0.12, "the_hole_as_it_relaxed_in_HSE06_directly,_with_that_method's_lengths_and_spins": {"its_anions": [{"atom": "O", "its_metals_(and_how_many_O_each_has)": "Ga at 2.02 Å (5 O), In at 2.25 Å (6 O), In at 2.34 Å (6 O), In at 2.47 Å (6 O)", "spin": 0.61}], "atoms_with_at_least_0.1_of_the_hole's_spin": [{"atom": "O", "its_metals_(and_how_many_O_each_has)": "Ga at 2.02 Å (5 O), In at 2.25 Å (6 O), In at 2.34 Å (6 O), In at 2.47 Å (6 O)", "spin": 0.61, "is_the_defect's_own_atom": true}, {"atom": "O", "its_metals_(and_how_many_O_each_has)": "Ga at 1.91 Å (4 O), Ga at 2.01 Å (5 O), Zn at 2.02 Å (4 O), In at 2.34 Å (6 O)", "spin": 0.25, "from_the_first_Å": 2.23, "is_the_defect's_own_atom": false}, {"atom": "O", "its_metals_(and_how_many_O_each_has)": "In at 1.99 Å (5 O), In at 2.07 Å (6 O), In at 2.11 Å (6 O)", "spin": 0.1, "from_the_first_Å": 2.44, "is_the_defect's_own_atom": false}], "from_the_chosen_site_Å": 2.65, "from_the_other_charges'_forms_Å": {"0": 5.3, "−2": 0.3}, "film's_change": {"furthest_move": "O by 1.10 Å", "move_over_0.5_Å": "3 O and 1 Ga", "bonds_broken": "2 Ga–O and 2 Zn–O", "bonds_made": "1 Ga–O and 1 Zn–O"}, "formation_energy_eV": {"HSE06, relaxed": 0.34}}}, {"charge": "−2", "starting_structures": "39", "it_is": "an oxide ion", "its_anions": [{"atom": "O", "its_metals_(and_how_many_O_each_has)": "Ga at 1.92 Å (5 O), In at 2.13 Å (6 O), In at 2.27 Å (6 O), In at 2.30 Å (6 O)", "Bader_charge_e": -1.3}], "from_the_chosen_site_Å": 2.46, "film's_change": {"furthest_move": "O by 1.25 Å", "move_over_0.5_Å": "10 O, 2 Zn and 1 Ga", "bonds_broken": "1 Ga–O and 5 Zn–O", "bonds_made": "2 Ga–O and 3 Zn–O"}, "atoms_within_3.5_Å_xyz": "O 0.00 0.00 0.00; Ga -0.50 0.09 1.85; In -2.01 -0.38 -0.60; In 1.45 1.73 -0.07; In 0.61 -2.21 0.11; O 1.39 0.69 2.02; O -0.52 -1.79 1.90; O -0.97 -2.14 -1.35; O -2.37 0.81 1.20; O -1.99 1.68 -1.51; O 3.00 0.29 -0.08; O -0.17 2.97 0.65; Ga 2.78 -0.48 1.57; O 1.39 2.01 -2.17; O 2.13 -2.18 -1.35; Zn -2.01 2.68 0.18", "its_own_atoms'_wavenumbers_cm⁻¹": [533, 483, 380], "formation_energy_eV": {"r²SCAN": -1.18, "HSE06": -1.34, "DD-PBE0": -2.27, "HISS": -2.29, "HSE06, relaxed": -1.41}, "of_which_the_images'_correction_in_r²SCAN_eV": 0.39, "to_add_for_a_free_energy_eV": {"against": "0.2 bar of O₂"}}], "between_the_charges'_forms_in_r²SCAN_Å": {"0 and −1": 5.2, "0 and −2": 5.1, "−1 and −2": 0.2}, "levels_from_the_conduction_edge_eV": {"(0/−2)": {"r²SCAN": -0.9, "HSE06": -1.04, "DD-PBE0": -1.49, "HISS": -1.44, "HSE06, relaxed": -1.08}, "(0/−1)": {"r²SCAN": -0.49, "HSE06": -0.36, "DD-PBE0": -0.78, "HISS": -0.65, "HSE06, relaxed": -0.4}, "(−1/−2)": {"r²SCAN": -1.31, "HSE06": -1.72, "DD-PBE0": -2.2, "HISS": -2.24, "HSE06, relaxed": -1.75}}, "those_levels_over_the_valence_edge_eV": {"(0/−2)": {"r²SCAN": 0.59, "HSE06": 1.63, "DD-PBE0": 2.25, "HISS": 2.14, "HSE06, relaxed": 1.66}, "(0/−1)": {"r²SCAN": 1.0, "HSE06": 2.31, "DD-PBE0": 2.96, "HISS": 2.94, "HSE06, relaxed": 2.33}, "(−1/−2)": {"r²SCAN": 0.18, "HSE06": 0.95, "DD-PBE0": 1.54, "HISS": 1.35, "HSE06, relaxed": 0.99}}, "correlation_energy_U,_the_second_electron's_level_less_the_first's_eV": {"r²SCAN": -0.82, "HSE06": -1.36, "DD-PBE0": -1.42, "HISS": -1.59, "HSE06, relaxed": -1.34}, "stablest_of_these_charges_at_the_conduction_edge,_before_any_hop": {"r²SCAN": "−2", "HSE06": "−2", "DD-PBE0": "−2", "HISS": "−2", "HSE06, relaxed": "−2"}, "those_methods_agree_on_it": true, "repeats": [{"method": "Exact exchange with RPA correlation in our DFT code, on r²SCAN's orbitals, with a screening cutoff of 200 eV and at the same k-point and structures. The program warns of so coarse a mesh, but in one InGaZnO₄ cell a 2×2×2 one moved a level and two barriers of vacancies or H by under 0.01 eV (about 1% of a barrier). The gap and the edge are G₀W₀'s, on r²SCAN, with a 2×2×2 mesh and a screening cutoff of 100 eV, and the images' correction is r²SCAN's.", "cell's_gap_eV": 3.28, "level_(0/−2)_from_the_conduction_edge_eV": -1.5}], "notes": ["At charge −2, this is the form into which it settled while its hops were searched, 0.14 eV under the first search's lowest in r²SCAN.", "At charge −1, the film doesn't go back once the defect is undone, but in r²SCAN stays 0.19 eV over where it began."], "note_on_the_runs": "A run of rough relaxations has up to four, with the time of all and the steps of the longest.", "run_times": ["rough r²SCAN relaxations of a search, in our DFT code, 48 runs (171 to 172 atoms): 82 to 1,781 s each on 4 vCPUs (AMD EPYC, AMD EPYC 9755, Intel Xeon).", "relaxations with a learned potential, and not DFT, 2 runs (172 atoms): 6 to 7 s each on one shared H100.", "r²SCAN relaxation and single point, in our DFT code, 7 runs (171 to 172 atoms): 170 to 752 s each on 8 vCPUs (AMD EPYC, AMD EPYC 9755, Intel Xeon).", "single points in HSE06, DD-PBE0, HISS, with the search for lower states, in our DFT code, 4 runs (172 atoms): 38 to 94 s each on one H100.", "HSE06 relaxation and single point, in our DFT code, 5 runs (172 atoms): 29 to 49 s each on one H100.", "r²SCAN force constants by finite differences, in our DFT code, 4 runs (171 to 172 atoms): 257 to 1,620 s each on 8 vCPUs (AMD EPYC, Intel Xeon).", "the molecule O₂ in each method, in our DFT code (2 atoms): 88 s on one H200.", "single point with r²SCAN, then GW, in our DFT code (171 atoms): 36 s on one H200.", "single point with r²SCAN, then the RPA, in our DFT code, 3 runs (172 atoms): 92 to 96 s each on one H100.", "rough r²SCAN relaxations of a search, in our DFT code (171 atoms): 63 s on 8 vCPUs (AMD EPYC).", "r²SCAN relaxation and single point, in our DFT code (171 atoms): 17 s on one H200.", "single points in HSE06, DD-PBE0, HISS, with the search for lower states, in our DFT code (171 atoms): 40 s on one H200.", "HSE06 relaxation and single point, in our DFT code (171 atoms): 20 s on one H200.", "single points in r²SCAN, HSE06, DD-PBE0, HISS, with the search for lower states, in our DFT code (171 atoms): 133 s on one H200.", "single points in HSE06, with the search for lower states, in our DFT code (171 atoms): 36 s on one H200."]}